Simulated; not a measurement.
{"formula": "In4Sn3O12", "space_group": "P-1", "property": "Bader charges", "method": {"name": "r²SCAN, with Bader's analysis of the density", "program": "our DFT code", "known_error": "In our tests on over 100 crystals, our DFT code's and VASP's mean charges of an element differed by 0.01 e in the median, and by about 0.3 e at most, in perchlorates, where our DFT code's match a calculation with all the electrons."}, "notes": ["A Bader charge is not an oxidation state: in a salt it's usually smaller, and in an alloy it also counts how the atoms share the space.", "Our own script averages the atoms' charges, and gives any maximum of the density on a bond between two like atoms of a non-metal or metalloid to those atoms.", "The values leave out spin–orbit coupling.", "The remaining notes are on the crystal's structure and ground state.", "The gap of an oxide of Zn, Cd, In or tetravalent Sn in r²SCAN is often half the real one."], "structure": {"cell": {"a": 6.175, "b": 6.278, "c": 12.513, "alpha": 99.46, "beta": 99.6, "gamma": 99.27}, "sites": [["In", "2i", 0.105, 0.1345, 0.4068], ["In", "2i", 0.185, 0.3931, 0.6838], ["In", "2i", 0.2025, 0.396, 0.1857], ["In", "2i", 0.3623, 0.6845, 0.9484], ["Sn", "2i", 0.1017, 0.1415, 0.9087], ["Sn", "2i", 0.3588, 0.6758, 0.4486], ["Sn", "2i", 0.4942, 0.9945, 0.7473], ["O", "2i", 0.0745, 0.4132, 0.8415], ["O", "2i", 0.0869, 0.8368, 0.9626], ["O", "2i", 0.0904, 0.8188, 0.4601], ["O", "2i", 0.0952, 0.4228, 0.3424], ["O", "2i", 0.1818, 0.0452, 0.1999], ["O", "2i", 0.1816, 0.0555, 0.7039], ["O", "2i", 0.311, 0.4089, 0.0374], ["O", "2i", 0.3298, 0.4268, 0.5434], ["O", "2i", 0.4075, 0.7004, 0.2895], ["O", "2i", 0.4161, 0.6826, 0.7795], ["O", "2i", 0.4309, 0.1012, 0.9031], ["O", "2i", 0.4545, 0.1117, 0.4111]], "relaxed_in": "r²SCAN", "starting_structure": "a calculated one from the Materials Project"}, "values": {"mean_charges_e": {"In": 2.0, "Sn": 2.56, "O": -1.31}, "mean_basin_volumes_Å3": {"In": 11.7, "Sn": 10.3, "O": 12.8}}, "ground_state": {"method": "r²SCAN", "program": "our DFT code", "energy_above_hull_meV_per_atom": 39, "magnetic_order": "none"}, "run_times": {"this_property": ["Our DFT code, r²SCAN single point with Bader charges (38 atoms, 100 k-points): 33 s on 16 vCPUs (AMD EPYC)."]}}